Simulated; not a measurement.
{"formula": "AlN", "space_group": "Fm-3m", "property": "point defect", "of": {"defect": "Al vacancy"}, "method": {"name": "HSE06 supercell at one k-point, with the atoms held where r²SCAN left them after a search in PBEsol, and corrected for its size", "program": "VASP 6.6.1, with our DFT code for the band gap and the permittivities, and pydefect 0.10.1 for the correction", "known_error": "This sort of defect wasn't checked systematically, but donors' levels deeper than 0.1 eV were 0.3 eV from measured ones on average, and anion vacancies' 0.5 eV; it binds localised holes less deeply than our study in r²SCAN, by up to 2 eV in the widest gaps."}, "notes": ["The remaining notes are on the crystal's structure and ground state.", "A real form can lie above another if it is made at high pressure or temperature. DFT can also misrank two forms, as r²SCAN puts rutile above anatase, and hcp Co above bcc.", "The gap in r²SCAN is typically 20 to 30% too narrow, by our tests."], "caution": "Some of these results are doubtful; see the notes after them.", "structure": {"cell": {"a": 4.038}, "sites": [["Al", "4a", 0, 0, 0], ["N", "4b", 0.5, 0.5, 0.5]], "relaxed_in": "r²SCAN", "starting_structure": "a calculated one from the Materials Project"}, "values": {"stable_charges": null, "transition_levels": null}, "ground_state": {"method": "r²SCAN", "program": "our DFT code", "energy_above_hull_meV_per_atom": 169, "magnetic_order": "none"}, "notes_on_the_results": {"notes": ["Charges from +3 to −3 were calculated, in a supercell of 78 atoms whose images lie 9.5 Å apart. There, at one mean-value k-point, away from Γ, VASP relaxed 22 defect structures with PBEsol, and then, with r²SCAN, the best at each charge that the defect held. A relaxation stops, often at its first step in the second functional, once it is predicted to gain under 4 meV more in the first or 8 meV in the second, and that gain is counted. One that runs out of steps may have up to 50 meV left. The size correction (after Kumagai and Oba) uses a static permittivity of 17.9.", "VASP then ran HSE06 on two of the defect's structures and on the perfect cell, with the atoms held. Those are the states that were stable in r²SCAN or might become so, and the hybrid hasn't tested any other charge. The valence-band top is the perfect cell's highest level, moved by r²SCAN's step from its k-point to the true top, and the gap of 6.1 eV is HSE06's by our DFT code.", "Its levels in HSE06 aren't settled, since at a charge of −2 a carrier has a wide orbital, which in so small a cell gains up to 0.2 eV too much by exchange with itself.", "Counting from the valence-band top, the study from r²SCAN's energies, in the same gap, has (0/−1) not settled; (−1/−2) not settled; (−2/−3) at 1.12 eV. That study's energy at a charge of −2 isn't plain r²SCAN's, whose self-interaction tends to spread a carrier. The trapped hole's energy is taken from its orbital, as calculated in the same structure without that carrier. Not all of that study's levels are settled.", "These further numbers aren't settled. By HSE06's own states, at −2 and −3, (−2/−3) lies 0.78 eV above the valence-band top. The energy of so spread a hole depends on the cell. At its one k-point, the perfect crystal's highest filled level lies 0.25 eV below the valence-band top, and the hole gains up to 0.20 eV by exchange with itself.", "The remaining notes are on the crystal's structure and ground state.", "The crystal lies 169 meV per atom above another structure of this formula, a measured one (COD 9008860) in space group P6_3mc."]}, "run_times": {"this_property": ["Our DFT code, r²SCAN single point (2 atoms, 8×8×8 k-mesh): 4 s on 4 vCPUs (Intel Xeon).", "Our DFT code, HSE06 single point with band energies (2 atoms, 7×7×7 k-mesh, bands at 1 k-point): 4 s on 16 vCPUs (AMD EPYC).", "Our DFT code, r²SCAN single point with band energies (2 atoms, 10×10×10 k-mesh, bands at 4 k-points): 2 s on 4 vCPUs (AMD EPYC).", "Our DFT code, r²SCAN DFPT Γ-point phonons, permittivity and Born charges with their ground state (2 atoms, 8×8×8 k-mesh, further k-points of its own for the field's response): 5 s on 4 vCPUs (AMD EPYC).", "pydefect, finite-size charge corrections, 30 runs: 2 to 4 s each on 4 vCPUs, summing to 89 s.", "Its runs, timed or not, include those on the perfect crystal, and the semilocal search for the defect's structures."]}}